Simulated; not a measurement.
{"formula": "Tl2Hg2PaI6", "space_group": "C2/m", "property": "relaxed structure and formation energy", "method": {"name": "r²SCAN+rVV10", "program": "dft", "known_error": "On compounds of Pa to Cm in our tests, with or without rVV10, it missed over 50 measured formation enthalpies by 0.07 to 0.08 eV per atom and 147 volumes by 2.2% on average. Its competing phases and elements may have used any of our builds. Put on one zero, their energies agreed within 0.13 meV per atom in nine of ten, but about one magnetic run in fifty ended in another state."}, "notes": ["The values with spin–orbit coupling rest on a further run, with no atom moved and the spins started along c. All the others leave it out. With Pa to Cm we haven't tested the coupling's effect on the formation energy against measurement, and it can differ much between functionals and between programs.", "The hull is built from a list of measured and predicted phases of these elements, in the same method. Most of those were relaxed by a learned potential and then loosely by DFT, which in a few left the potential's cell as it was.", "In our tests the cohesive energies of Th to Cm missed by up to 1 eV per atom.", "Without spin–orbit coupling, which lowers free atoms of Tl, Pb, Bi and Po, the cohesive energy is too high.", "A label such as I1 counts that element's sites, in the structure's order.", "Our list of phases has no other structure of this formula, so none was compared.", "Few compounds of Pa have been made, so a missing competing phase is likelier than usual.", "A partly filled 5f shell has several states in r²SCAN, and a calculation can end in one that is up to 0.1 eV per atom above the lowest, with another gap and another ranking of the magnetic orders.", "The moments on protactinium are the spins alone, without the orbital moment, which opposes the spin and is usually as large or larger. The real moments on protactinium, and their order, may be quite different, or they may vanish.", "Protactinium has no stable isotope, so this crystal is radioactive.", "Its gap is called direct or indirect in the zone of the magnetic cell, which is twice as large as the crystal's primitive cell and folds its bands. r²SCAN puts the filled 5f levels of protactinium too high and the empty ones too low, so the real gap may be much wider than r²SCAN's, as it was by 1.5 to 2 eV in our tests of three dioxides.", "With spin–orbit coupling a gap in r²SCAN+rVV10 is usually too narrow, so it needn't be nearer the real one than the gap without.", "r²SCAN+rVV10 can choose the wrong magnetic order, or give one to a crystal that really has none."], "caution": "Some of these results are doubtful; see the notes after them.", "values": {"formation_energy_eV_per_atom": -0.71, "energy_above_hull_meV_per_atom": 103, "cohesive_energy_eV_per_atom": 2.69, "band_gap_eV": 1.14, "gap_is_direct": true, "least_direct_gap_eV": 1.14, "density_g_per_cm3": 6.35, "volume_Å3_per_atom": 42.88, "magnetic_order": "antiferromagnetic", "kind_of_order_is_decided_in_this_method": false, "net_moment_μB_per_formula_unit": 0.0, "formation_energy_with_spin_orbit_eV_per_atom": -0.658, "band_gap_with_spin_orbit_eV": 0.94, "dimensions_of_bonding": 3, "is_polar": false, "nearest_neighbours_Å": {"Pa–I": 3.03, "Tl–I": 3.42, "Hg–I": 3.65}, "neighbours": {"Tl": "6 I (2 at 3.42, 2 at 3.52 and 2 at 3.67 Å)", "Hg": "6 I (2 at 3.65, 2 at 3.66 and 2 at 3.85 Å)", "Pa": "6 I (4 at 3.03 and 2 at 3.04 Å) [PaI₆ octahedron]", "I1": "1 Pa at 3.04 Å, 2 Tl at 3.52 Å and 2 Hg at 3.65 Å", "I2": "1 Pa at 3.03 Å, 2 Tl at 3.42 and 3.67 Å and 2 Hg at 3.66 and 3.85 Å"}, "lowest_mixture_of_other_formulas": [{"formula": "Tl2PaI6", "space_group": "P2_1/c", "share_of_atoms": 0.818, "formation_energy_eV_per_atom": -0.993, "structure_is_from": "Alexandria"}, {"formula": "Hg", "share_of_atoms": 0.182}], "energy_above_that_mixture_meV_per_atom": 103}, "structure": {"cell": {"a": 7.621, "b": 16.087, "c": 8.854, "beta": 119.65}, "sites": [["Tl", "4g", 0, 0.321, 0], ["Hg", "4h", 0, 0.1777, 0.5], ["Pa", "2a", 0, 0, 0], ["I", "4i", 0.2183, 0, 0.7914], ["I", "8j", 0.2728, 0.1349, 0.2407]], "relaxed_in": "r²SCAN+rVV10", "before_relaxation": {"source": "a calculated one from the Alexandria database", "space_group": "C2/m", "cell": {"a": 8.468, "b": 14.924, "c": 9.943, "beta": 108.83}, "sites": [["Tl", "4g", 0, 0.3327, 0], ["Hg", "4h", 0, 0.1861, 0.5], ["Pa", "2a", 0, 0, 0], ["I", "4i", 0.2223, 0, 0.8119], ["I", "8j", 0.2158, 0.1441, 0.1891]]}}, "notes_on_the_results": {"notes": ["DFT reaches this structure both by itself and after a learned potential has taken the relaxation's first steps. No distortion of lower symmetry was looked for, except any that an order of spins or orbitals brings, so the crystal may be unstable against one.", "The crystal's relaxation moved far from the starting structure.", "Through its 6 I, Tl shares edges with 3 Tl, 4 Hg and 3 Pa, and corners with 4 Hg. Through its 6 I, Hg shares edges with 4 Tl, 3 Hg and 2 Pa, and corners with 4 Tl and 2 Pa. Through its 6 I, Pa shares edges with 6 Tl and 4 Hg, and corners with 4 Hg.", "The crystal's strongest bonds, judged by their lengths, formed layers before its relaxation, and now form a three-dimensional network. A bond that joins them, Hg–I, has shortened from 4.14 to 3.65 Å.", "The formation energy is relative to hcp Tl, solid Hg, tetragonal Pa and solid I₂.", "The magnetic order is undecided, since the lowest states are too close to rank with confidence. The spins lie 7.6 Å or more apart and hardly couple, so they would be paramagnetic at all but the lowest temperatures.", "Its band edges weren't searched for again with spin–orbit coupling, so its gap with that may be too wide."]}, "run_times": {"relaxation_and_ground_state": ["The learned potential PET-MAD, first guess at the structure, which DFT may not use (11 atoms): 12 s on 4 vCPUs (AMD EPYC).", "r²SCAN+rVV10 single point, 13 runs (spin-polarised): from 14 s (22 atoms, 12 k-points, light settings) to 32 s (22 atoms, 20 k-points, light settings) on 16 vCPUs (Intel Xeon), summing to 4.4 min.", "r²SCAN+rVV10 single point, 5 runs (11 atoms, light settings): from 18 s (20 k-points) to 33 s (24 k-points, spin-polarised) on 4 vCPUs (Intel Xeon), summing to 2.4 min.", "r²SCAN+rVV10 relaxation, 7 runs (spin-polarised): from 10 s (11 atoms, 3×3×3 k-mesh, 2 steps) to 55 s (11 atoms, 3×3×3 k-mesh, 10 steps) on 16 vCPUs, summing to 3.9 min.", "r²SCAN+rVV10 single point with band energies, 4 runs (22 atoms, spin-polarised): from 30 s (8 k-points, bands at 11 k-points) to 2.4 min (48 k-points, bands at 49 k-points) on 16 vCPUs (Intel Xeon), summing to 6.8 min.", "r²SCAN+rVV10+SOC single point with band energies (22 atoms, 8 k-points, bands at 11 k-points): 2.0 min on 16 vCPUs (Intel Xeon).", "Together these used 4.7 vCPU-hours."]}}